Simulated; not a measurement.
{"formula": "Sr2Ag3US6", "space_group": "C2/m", "property": "magnetic ground state among collinear orders", "method": {"name": "r²SCAN", "program": "dft", "known_error": "On compounds of Ce, Yb and the actinides in our tests, it told rightly whether a magnet has a net moment or is an antiferromagnet in 29 of 41, and gave moments to 30 of 43 that have no magnetic order. Its competing phases and elements may have used any of our builds. Put on one zero, their energies agreed within 0.13 meV per atom in nine of ten, but about one magnetic run in fifty ended in another state."}, "notes": ["The moments are spins alone, and a site's is that within a sphere whose radius is about 0.4 of its atom's shortest bond.", "A label such as S1 counts that element's sites, in the structure's order.", "The values with spin–orbit coupling rest on a further run, with no atom moved and the spins started along c. All the others leave it out. A small change in an actinide's spin doesn't show that the coupling matters little.", "A partly filled 5f shell has several states in r²SCAN, and a calculation can end in one that is up to 0.1 eV per atom above the lowest, with another gap and another ranking of the magnetic orders.", "The moments on uranium are the spins alone, without the orbital moment, which opposes the spin and is usually as large or larger. The real moments on uranium, and their order, may be quite different, or they may vanish.", "r²SCAN puts the filled 5f levels of uranium too high and the empty ones too low, so the real gap may be much wider than r²SCAN's."], "caution": "Some of these results are doubtful; see the notes after them.", "structure": {"cell": {"a": 7.165, "b": 13.109, "c": 6.315, "beta": 107.3}, "sites": [["Ag", "2a", 0, 0, 0], ["Ag", "4g", 0, 0.3753, 0], ["Sr", "4h", 0, 0.174, 0.5], ["U", "2d", 0, 0.5, 0.5], ["S", "4i", 0.2412, 0, 0.7208], ["S", "8j", 0.2158, 0.3532, 0.7524]], "relaxed_in": "r²SCAN", "starting_structure": "a calculated one from the Alexandria database"}, "values": {"magnetic_order": "antiferromagnetic", "kind_of_order_is_decided_in_this_method": true, "net_moment_μB_per_formula_unit": 0.0, "site_moments_μB": {"U": [1.24, -1.24], "S1": [0.04, -0.04], "S2": [0.04, -0.04]}, "with_spin_orbit": {"sizes_of_spin_moments_μB": {"U": 1.12}}, "without_it_on_the_same_k_points": {"sizes_of_spin_moments_μB": {"U": 1.24}}, "list_of_orders": [{"order": "the ground state's order (spins opposed in all of the U–U pairs at 6.31 Å, all at 7.16 Å and half at 7.47 Å)", "energy_meV_per_magnetic_atom": -0.7}, {"order": "spins opposed in all of the U–U pairs at 6.31 Å, none at 7.16 Å and none at 7.47 Å", "energy_meV_per_magnetic_atom": -0.6}, {"order": "spins opposed in all of the U–U pairs at 6.31 Å, none at 7.16 Å and all at 7.47 Å", "energy_meV_per_magnetic_atom": -0.5}, {"order": "spins opposed in none of the U–U pairs at 6.31 Å, all at 7.16 Å and half at 7.47 Å", "energy_meV_per_magnetic_atom": -0.4}, {"order": "parallel spins", "energy_meV_per_magnetic_atom": 0}]}, "ground_state": {"method": "r²SCAN", "program": "dft", "energy_above_hull_meV_per_atom": 7}, "notes_on_the_results": {"notes": ["By their coarse meshes of k-points, the list's energies can be several meV off.", "The lowest orders that were compared lie within 1 meV per magnetic atom of each other, so in this method the crystal would order only below about 10 K, if at all, unless other pairs of spins couple more strongly.", "Spins are opposed in all of the U–U pairs at 6.31 Å and in all at 7.16 Å. The spins form alternating (1 1 −1) layers, 5.0 Å apart. With its spins parallel, the net moment is 1.00 μB per formula unit, which counts the spin outside the spheres too.", "This is the lowest state found from seven collinear starts. The list's distances and energies, per U, are from rougher runs with fewer k-points, on the structure relaxed from parallel spins. With the full k-points, and relaxed only where that promised a gain, this state lies 0.6 meV per U below parallel spins. Relaxing this order promised next to no gain, so its structure is the one to which the parallel start relaxed. The list leaves out further states, from −0.4 up."]}}